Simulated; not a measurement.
{"title": "Selective deposition: binding and first reactions of PhSH [benzenethiol] on amorphous Si₃N₄ with 4.3 NH₂ and 4.3 NH per nm²", "notation": "A star marks what is bound to the surface.", "series": [{"series": "Selective deposition: PhSH [benzenethiol] on each surface", "what_changes": "the surface"}, {"series": "Selective deposition: each inhibitor on amorphous Si₃N₄ with 4.3 NH₂ and 4.3 NH per nm²", "what_changes": "the inhibitor"}], "method": {"slab": "The slab was cut from a glass that learned NEP potentials quenched from the melt, and that r²SCAN+rVV10 relaxed to zero stress. Its lower part is held, and the cut bonds there are capped with H. The learned PET-MAD-S 1.6 annealed both the glass and the slab's top, and r²SCAN+rVV10 then chose among several forms. For this record DFT relaxed all but the 39 held atoms of the slab's 105 (Si₃₁N₄₆H₂₈), in a periodic cell of 10.73 by 10.87 Å at 87° (1.16 nm²) that is 30 Å high.", "dft": "Plane-wave PAW DFT, with a cutoff of 510 eV (around which the plane waves fade out), the Γ point alone, Gaussian smearing of 0.01 eV and a dipole correction. Each gas is one molecule in a box, at the same cutoff. Structures were converged on r²SCAN+rVV10's own forces, to 0.03 eV/Å unless a doubt says otherwise, by our optimiser, in which a learned potential only chooses the next point. Each energy is then a single point with a search for lower electronic states, magnetic ones included. The values in HSE06-D3(BJ), optB88-vdW, rev-vdW-DF2 and ωB97M-V are such single points on r²SCAN+rVV10's structures, and not those methods' own minima or saddles.", "search_for_poses": "Poses of the whole molecule were proposed by the learned potential PET-MAD-S 1.6.0 and another learned potential, from 240 starts and by brief heating. DFT relaxed 6 of the lowest. The bound state is the lowest that stayed whole, of those and of the reactions' own starts, and a lower one may exist.", "search_for_reactions": "The sorts of reaction were chosen by rule, from the molecule's groups and the face's sites. Each was searched with the potential PET-MAD (PET-MAD-S 1.6, learned from r²SCAN without spin), with D3(BJ) added, from many docked starts at a few sites of each kind and from the lowest poses, by climbing from half-made bonds and by driving them. A second search with a learned potential proposed further paths. DFT followed the likeliest paths of the likeliest sorts, going by their tops and by how firmly their products are held. A product is its own path's, and a lower one may lie at another site. A saddle has a negative curvature in DFT, and was followed down on both sides. No barrier was searched for between the gas, the bound state and a path's own start. A lower path, or another reaction altogether, may exist.", "warnings": "The optimiser's points go through the program's interface for dynamics, which can warn of a trajectory's energy whenever the search jumps to an unrelated structure. A real change of electronic state at a given structure shows against its single point, and is then listed as a doubt.", "states": "All of these are r²SCAN+rVV10's, unless a key names another method. An atom's number is its place in the cell, and a bonded neighbour is any atom within about 1.3 times the sum of the covalent radii, which at a saddle can be a mere contact. Energies count from the surface before the step, with any arriving gas far away. An imaginary wavenumber is from DFT's curvature along a direction that the optimiser's model gave, so its size is a lower limit. A slab's gap and edges are those of the whole thin slab at its k-points, surface states and underside included, so they aren't the material's own. Where a molecule has no bound empty level, its LUMO is a state of its box. The dipole is the whole cell's, and is positive where its positive end is on top. Lists of vibrations hold the other atoms still, and so can give a smaller imaginary one. Positions are those of the molecule and the atoms that hold it, with the vacuum along +z."}, "known_errors": ["This method's transition states missed our check against measurements: r²SCAN+rVV10 put 18 of 19, mostly of small molecules on silicon and metals, lower against the gas than experiments do, and was off by 0.38 eV on average (76% of their mean size, or 3.7 decades in a rate at 250 °C), and rev-vdW-DF2 by 0.30 eV (59%). A second check judged r²SCAN+rVV10's mean errors by pass marks that we fixed beforehand. Its measurements are mostly of small molecules, and its desorptions mostly of weakly bound ones, near 200 K. The 55 free-energy barriers to desorption from metals were 22% off, mostly too high, which passes, but is no better than guessing one value for all (rev-vdW-DF2 was 30% off, mostly too low, and misses). Without Au and Ag r²SCAN+rVV10's error is 32%, which would miss. The 31 on bare oxides and graphite were 18% off, which passes (rev-vdW-DF2 was 29% off, and misses). The 20 prefactors of desorption were 1.5 decades off, mostly too high, which only just passes, but is no better than guessing one value for all. The 16 free-energy barriers to a first reaction on metals were 26% off, mostly too low, which misses (rev-vdW-DF2 was 26% off, mostly too low, and misses). The 14 free-energy barriers to a layer's decomposition on metals were 51% off, mostly too high, which misses, and is no better than guessing one value for all (rev-vdW-DF2 was 50% off, and misses). The worst was four times too high, in a perfect layer that left its fragments no free site, and 3 more layers gave no value. The 10 chances that a precursor reacts at a collision were 4.2 decades off, too high in 8, which misses, and is no better than guessing one value for all (rev-vdW-DF2 was 4.0 decades off, too high in 8, and misses). About half of those references are our estimates from the dose that saturates a face, whereas the calculation is for its best site. The 12 chances that H₂ or CH₄ reacts at a collision with a metal were 1.6 decades off, too high in 12, which passes (rev-vdW-DF2 was 1.0 decades off, too high in 10, and passes). The 43 full layers' densities were 27% off, which misses. On metals the outcome was right for 42 of 43 molecules that react on heating, and 18 of 27 that leave whole, which misses. Another 5 of its slowest cases hadn't ended. No rate was checked for a precursor of Mo, Ru or Hf, on a native oxide, or for any precursor on a layer.", "In r²SCAN+rVV10, 39 bound states moved by 0.02 eV on average (1% of the binding), and by 0.2 eV at most. The tops of 34 fastest reactions moved by 0.11 eV (11% of the barrier): four were lower by 0.1 to 0.5 eV, and three were higher, the worst by 0.8 and 1.2 eV. Once a slower reaction's top fell by 0.5 eV, which made it the fastest. Both searches share their potentials and their rules for sites, so they can miss the same path.", "Outside the rates, energies are electronic ones, extrapolated to no smearing, with no zero-point, thermal or entropy terms and no spin–orbit coupling. They hold for this slab and coverage, and the slab's size wasn't varied for this case.", "The face is one ideal slab, without steps, defects or impurities other than any that its description names, and it carries one such molecule in each cell.", "These are calculated steps on ideal slabs, and no forecast of whether or where a film grows, even where the methods agree. A rule that we built on such steps called 22 of 50 published cases of selective deposition rightly (44%), where always saying “no selectivity” gets 25.", "The Si₃N₄ slab isn't in its lowest form. The values here count from the slab as it was prepared, unless they say otherwise."], "doubts": ["This is one patch of 1.2 nm² of one glass, whose sites differ from each other and from other patches'. Its top has tetrahedra that share an edge, which may be unusually reactive."], "binding": {"value": {"quantity": "adsorption energy, which is negative where it binds. With its sign turned it's the barrier to desorption, if none lies in the way of adsorption", "eV": {"r²SCAN+rVV10": -0.82, "HSE06-D3(BJ)": -0.97, "optB88-vdW": -0.91, "rev-vdW-DF2": -0.75, "ωB97M-V": -0.85}, "agreement": "The slab's 5 methods with dispersion agree on the sign, and span 0.22 eV, or 27% of r²SCAN+rVV10's value."}, "relaxed_poses_above_the_lowest_in_r²SCAN+rVV10_eV": "0.00, 0.01, 0.02, 0.03, 0.03, 0.09. These are the relaxations' own energies, before any search for a lower magnetic state.", "held_by": "1 hydrogen bond between its S and the face's H and 1 hydrogen bond between its H and the face's N", "shortest_distances_Å": {"its S to the face's H": 2.45, "its H to the face's N": 2.32}, "states": {"the surface alone": {"bonded_neighbours_Å": {"H87": "N68 1.01", "N100": "H102 1.01, H101 1.01, Si64 1.74"}, "bader_charges_e": {"H87": 0.39, "N100": -1.54}, "gap_eV": {"r²SCAN+rVV10": 3.77, "HSE06-D3(BJ)": 4.4}, "band_edges_from_the_vacuum_eV": {"r²SCAN+rVV10": {"highest_filled": -4.53, "lowest_empty": -0.76}, "HSE06-D3(BJ)": {"highest_filled": -5.15, "lowest_empty": -0.75}}, "dipole_e_Å": 0.48}, "the free molecule": {"bonded_neighbours_Å": {"S106": "H113 1.34, C107 1.76", "H113": "S106 1.34"}, "bader_charges_e": {"S106": 0.1, "H113": -0.04}, "homo_lumo_gap_eV": {"r²SCAN+rVV10": 4.36, "HSE06-D3(BJ)": 5.11}}, "the bound molecule": {"bonded_neighbours_Å": {"H87": "N68 1.01", "N100": "H102 1.01, H101 1.01, Si64 1.72", "S106": "H113 1.36, C107 1.77", "H113": "S106 1.36"}, "bader_charges_e": {"H87": 0.42, "N100": -1.59, "S106": 0.01, "H113": 0.06, "sum over the atoms from the gas": -0.01}, "gap_eV": {"r²SCAN+rVV10": 3.8, "HSE06-D3(BJ)": 4.68}, "dipole_e_Å": 0.13}}, "vibrations": {"method": "r²SCAN+rVV10, harmonic, with imaginary wavenumbers written as negative", "moving_atoms": "C6H6S", "zero_point_energy_less_the_reactants_eV": 0.03, "wavenumbers_per_cm": [3182, 3177, 3168, 3160, 3146, 2501, 1615, 1604, 1504, 1469, 1358, 1336, 1202, 1175, 1111, 1100, 1045, 1024, 1018, 986, 972, 912, 857, 762, 716, 708, 628, 490, 459, 414, 407, 285, 197, 93, 80, 58, 45, 43, 35]}, "positions_Å": "Si64 7.90 7.50 12.56; N68 7.85 11.12 12.86; H87 8.26 10.91 13.76; N100 7.06 7.53 14.07; H101 6.14 7.93 14.15; H102 7.15 6.70 14.65; S106 8.70 10.15 16.05; C107 7.28 11.15 16.35; C108 6.02 10.84 15.83; C109 4.94 11.69 16.06; C110 5.11 12.85 16.81; C111 6.37 13.16 17.33; C112 7.45 12.31 17.10; H113 8.09 9.17 15.33; H114 5.87 9.95 15.24; H115 3.97 11.46 15.64; H116 4.27 13.51 16.98; H117 6.51 14.06 17.92; H118 8.42 12.56 17.51"}, "reactions": [{"sort": "condensation of its S–H with the face's N–H group", "equation": "NH₂* + PhSH → SPh* + NH₃", "reacting_bonds": {"where_the_path's_search_began": "in place of an NH₂ bonded to one Si, with the molecule's hydrogen going straight to the NH₂", "bonds_to_form": ["H113–N103", "Si71–S106"], "bonds_to_break": ["S106–H113"], "bonds_free_to_break_or_stay": ["Si71–N103"]}, "outcome": "Three saddles were found on the path.", "doubts": ["Some of these results are doubtful; see the notes after them."], "values": [{"quantity": "barrier, from the bound molecule to the highest saddle", "eV": {"r²SCAN+rVV10": 0.97, "HSE06-D3(BJ)": 0.98, "optB88-vdW": 0.95, "rev-vdW-DF2": 0.89, "ωB97M-V": 0.99}, "agreement": "The slab's 5 methods with dispersion span 0.10 eV, or 10% of r²SCAN+rVV10's value."}, {"quantity": "energy of the highest saddle, from the reactants apart", "eV": {"r²SCAN+rVV10": 0.15, "HSE06-D3(BJ)": 0.01, "optB88-vdW": 0.04, "rev-vdW-DF2": 0.13, "ωB97M-V": 0.14}, "agreement": "The slab's 5 methods with dispersion agree on the sign, and span 0.14 eV, or 93% of r²SCAN+rVV10's value."}, {"quantity": "reaction energy with all the products on the surface, from the reactants apart", "eV": {"r²SCAN+rVV10": -0.33, "HSE06-D3(BJ)": -0.52, "optB88-vdW": -0.46, "rev-vdW-DF2": -0.33, "ωB97M-V": -0.38}, "agreement": "The slab's 5 methods with dispersion agree on the sign, and span 0.19 eV, or 58% of r²SCAN+rVV10's value."}, {"quantity": "reaction energy with the by-product in the gas, from the reactants apart", "eV": {"r²SCAN+rVV10": -0.15, "HSE06-D3(BJ)": -0.36, "optB88-vdW": -0.26, "rev-vdW-DF2": -0.18, "ωB97M-V": -0.23}, "agreement": "The slab's 5 methods with dispersion agree on the sign, and span 0.21 eV, or 140% of r²SCAN+rVV10's value."}, {"quantity": "desorption energy of the by-product, which includes the surface's relaxation afterwards, with no barrier searched for", "eV": {"r²SCAN+rVV10": 0.18, "HSE06-D3(BJ)": 0.16, "optB88-vdW": 0.2, "rev-vdW-DF2": 0.14, "ωB97M-V": 0.15}, "agreement": "The slab's 5 methods with dispersion agree on the sign, and span 0.06 eV, or 33% of r²SCAN+rVV10's value."}], "notes": ["Where two minima follow each other on the path, the saddle between them wasn't located. They can differ in conformation or in bonding."], "states": [{"state": "the path's start", "is": "a minimum", "energy_eV": -0.75, "lengths_Å": {"H113–N103": 1.92, "Si71–S106": 4.16, "S106–H113": 1.38, "Si71–N103": 1.73}, "bonded_neighbours_Å": {"Si71": "N103 1.73, N66 1.74, N70 1.78, N58 1.81", "N103": "H105 1.01, H104 1.01, Si71 1.73", "S106": "H113 1.38, C107 1.76", "H113": "S106 1.38"}, "bader_charges_e": {"Si71": 3.18, "N103": -1.53, "S106": -0.08, "H113": 0.15, "sum over the atoms from the gas": -0.04}, "gap_eV": {"r²SCAN+rVV10": 3.59, "HSE06-D3(BJ)": 4.5}, "dipole_e_Å": 0.24}, {"state": "saddle 1", "is": "a saddle", "energy_eV": -0.61, "lengths_Å": {"H113–N103": 1.27, "Si71–S106": 3.85, "S106–H113": 1.7, "Si71–N103": 1.79}, "angles_deg": {"S106–H113–N103": 172, "Si71–N103–H113": 106, "H113–S106–Si71": 27, "N103–Si71–S106": 48}, "imaginary_wavenumber_per_cm": 559, "bonded_neighbours_Å": {"Si71": "N66 1.72, N70 1.76, N58 1.78, N103 1.79", "N103": "H104 1.02, H105 1.02, H113 1.27, Si71 1.79", "S106": "H113 1.70, C107 1.75", "H113": "N103 1.27, S106 1.70"}, "bader_charges_e": {"Si71": 3.18, "N103": -1.44, "S106": -0.38, "H113": 0.41}, "gap_eV": {"r²SCAN+rVV10": 3.47, "HSE06-D3(BJ)": 3.97}, "dipole_e_Å": -0.09}, {"state": "intermediate 1", "is": "a minimum", "energy_eV": -0.62, "lengths_Å": {"H113–N103": 1.15, "Si71–S106": 3.9, "S106–H113": 1.88, "Si71–N103": 1.81}}, {"state": "intermediate 2", "is": "a minimum", "energy_eV": -0.48, "lengths_Å": {"H113–N103": 1.11, "Si71–S106": 3.93, "S106–H113": 1.94, "Si71–N103": 1.81}}, {"state": "saddle 2", "is": "a saddle", "energy_eV": 0.11, "lengths_Å": {"H113–N103": 1.02, "Si71–S106": 2.76, "S106–H113": 2.51, "Si71–N103": 1.88}, "angles_deg": {"S106–H113–N103": 111, "Si71–N103–H113": 112, "H113–S106–Si71": 55, "N103–Si71–S106": 79}, "imaginary_wavenumber_per_cm": 87, "bonded_neighbours_Å": {"Si71": "N66 1.74, N70 1.75, N103 1.88, N58 1.89, S106 2.76", "N103": "H105 1.02, H113 1.02, H104 1.04, Si71 1.88", "S106": "C107 1.75, Si71 2.76", "H113": "N103 1.02"}, "bader_charges_e": {"Si71": 3.08, "N103": -1.38, "S106": -0.47, "H113": 0.45}, "gap_eV": {"r²SCAN+rVV10": 3.3, "HSE06-D3(BJ)": 3.82}, "dipole_e_Å": 0.07}, {"state": "intermediate 3", "is": "a minimum", "energy_eV": 0.0, "lengths_Å": {"H113–N103": 1.02, "Si71–S106": 2.3, "S106–H113": 2.68, "Si71–N103": 1.97}}, {"state": "intermediate 4", "is": "a minimum", "energy_eV": -0.01, "lengths_Å": {"H113–N103": 1.01, "Si71–S106": 2.28, "S106–H113": 2.69, "Si71–N103": 2.03}}, {"state": "saddle 3", "is": "a saddle", "energy_eV": 0.15, "lengths_Å": {"H113–N103": 1.01, "Si71–S106": 2.2, "S106–H113": 3.1, "Si71–N103": 2.73}, "angles_deg": {"S106–H113–N103": 82, "Si71–N103–H113": 121, "H113–S106–Si71": 77, "N103–Si71–S106": 78}, "imaginary_wavenumber_per_cm": 107, "bonded_neighbours_Å": {"Si71": "N66 1.77, N70 1.79, N58 1.83, S106 2.20", "N103": "H113 1.01, H105 1.02, H104 1.02", "S106": "C107 1.77, Si71 2.20", "H113": "N103 1.01"}, "bader_charges_e": {"Si71": 3.02, "N103": -1.15, "S106": -0.64, "H113": 0.35}, "gap_eV": {"r²SCAN+rVV10": 3.55, "HSE06-D3(BJ)": 4.44}, "dipole_e_Å": 0.34}, {"state": "the path's end", "is": "a minimum", "energy_eV": -0.33, "lengths_Å": {"H113–N103": 1.01, "Si71–S106": 2.18, "S106–H113": 4.67, "Si71–N103": 5.02}, "bonded_neighbours_Å": {"Si71": "N66 1.74, N70 1.76, N58 1.81, S106 2.18", "N103": "H113 1.01, H104 1.01, H105 1.01", "S106": "C107 1.78, Si71 2.18", "H113": "N103 1.01"}, "bader_charges_e": {"Si71": 3.06, "N103": -1.09, "S106": -0.67, "H113": 0.35}, "gap_eV": {"r²SCAN+rVV10": 3.73, "HSE06-D3(BJ)": 4.45}, "dipole_e_Å": 0.18}, {"state": "the surface after the step", "is": "a minimum", "lengths_Å": {"Si71–S106": 2.17}, "bonded_neighbours_Å": {"Si71": "N66 1.74, N70 1.77, N58 1.80, S106 2.17", "S106": "C107 1.78, Si71 2.17"}, "bader_charges_e": {"Si71": 3.06, "S106": -0.67}, "gap_eV": {"r²SCAN+rVV10": 3.55, "HSE06-D3(BJ)": 4.44}, "band_edges_from_the_vacuum_eV": {"r²SCAN+rVV10": {"highest_filled": -4.87, "lowest_empty": -1.32}, "HSE06-D3(BJ)": {"highest_filled": -5.49, "lowest_empty": -1.05}}, "dipole_e_Å": 0.26}, {"state": "the leaving gas", "is": "a molecule of NH₃", "lengths_Å": {"H113–N103": 1.01}, "bonded_neighbours_Å": {"N103": "H113 1.01, H104 1.01, H105 1.01", "H113": "N103 1.01"}, "bader_charges_e": {"N103": -1.05, "H113": 0.35}, "homo_lumo_gap_eV": {"r²SCAN+rVV10": 6.23, "HSE06-D3(BJ)": 6.76}}], "vibrations_at_its_top": {"method": "r²SCAN+rVV10, harmonic, with imaginary wavenumbers written as negative", "moving_atoms": "C6H9N2SSi", "zero_point_energy_less_the_reactants_eV": 0.12, "wavenumbers_per_cm": [3571, 3520, 3498, 3366, 3183, 3178, 3167, 3156, 3149, 1681, 1620, 1616, 1606, 1503, 1468, 1357, 1327, 1199, 1179, 1105, 1094, 1075, 1048, 1046, 1019, 1005, 988, 928, 859, 794, 762, 716, 711, 672, 629, 588, 556, 541, 510, 486, 470, 438, 425, 412, 386, 330, 288, 257, 248, 196, 168, 114, 102, 54, 32, 24, -82]}, "positions_Å": {"saddle 3": "N58 -0.25 1.40 12.29; N66 2.17 2.68 12.54; N70 2.30 -0.07 13.36; Si71 1.26 1.38 13.33; N103 -0.71 0.21 14.82; H104 -0.47 -0.78 14.93; H105 -1.48 0.27 14.17; S106 1.54 2.33 15.29; C107 1.19 1.26 16.65; C108 0.41 1.73 17.71; C109 0.15 0.92 18.81; C110 0.67 -0.37 18.86; C111 1.45 -0.84 17.81; C112 1.72 -0.03 16.71; H113 -0.99 0.59 15.72; H114 0.00 2.73 17.65; H115 -0.45 1.30 19.62; H116 0.46 -1.00 19.71; H117 1.86 -1.84 17.85; H118 2.32 -0.39 15.89", "the surface after the step": "N58 -0.23 1.35 12.30; N66 2.22 2.71 12.59; N70 2.35 -0.04 13.31; Si71 1.30 1.39 13.25; S106 0.97 1.91 15.33; C107 0.62 0.34 16.09; C108 -0.70 -0.01 16.38; C109 -0.98 -1.20 17.04; C110 0.06 -2.05 17.42; C111 1.37 -1.69 17.13; C112 1.65 -0.51 16.47; H114 -1.51 0.65 16.08; H115 -2.00 -1.46 17.27; H116 -0.16 -2.97 17.95; H117 2.19 -2.35 17.43; H118 2.67 -0.23 16.24"}, "notes_on_the_results": {"doubts": ["Another proposed path, which might be lower, came to nothing in DFT. The path has a hump, beyond which no minimum was found."]}}, {"sort": "scission of its S–H bond", "equation": "PhSH → SPh* + H*, by S–H scission, opening one of the face's Si–N bonds", "reacting_bonds": {"where_the_path's_search_began": "with the molecule's H brought to an NH bonded to two Si, and its S to a Si atom bonded to four N and one Si, across the bond between those", "bonds_to_form": ["H113–N72", "S106–Si59"], "bonds_to_break": ["S106–H113", "N72–Si59"]}, "outcome": "Two saddles were found on the path. The product has a lower form, which a learned potential found and DFT relaxed, and the way to it wasn't calculated. The reaction energy is that form's.", "doubts": ["Some of these results are doubtful; see the notes after them."], "values": [{"quantity": "barrier, from the bound molecule to the highest saddle", "eV": {"r²SCAN+rVV10": 0.72, "HSE06-D3(BJ)": 0.7, "optB88-vdW": 0.7, "rev-vdW-DF2": 0.67, "ωB97M-V": 0.76}, "agreement": "The slab's 5 methods with dispersion span 0.09 eV, or 12% of r²SCAN+rVV10's value."}, {"quantity": "energy of the highest saddle, from the reactants apart", "eV": {"r²SCAN+rVV10": -0.1, "HSE06-D3(BJ)": -0.27, "optB88-vdW": -0.2, "rev-vdW-DF2": -0.09, "ωB97M-V": -0.09}, "agreement": "The slab's 5 methods with dispersion agree on the sign, and span 0.18 eV, about a value near zero."}, {"quantity": "reaction energy with all the products on the surface, from the reactants apart", "eV": {"r²SCAN+rVV10": -0.73, "HSE06-D3(BJ)": -0.85, "optB88-vdW": -0.82, "rev-vdW-DF2": -0.66, "ωB97M-V": -0.72}, "agreement": "The slab's 5 methods with dispersion agree on the sign, and span 0.19 eV, or 26% of r²SCAN+rVV10's value."}], "notes": ["Where two minima follow each other on the path, the saddle between them wasn't located. They can differ in conformation or in bonding."], "states": [{"state": "saddle 2", "is": "a saddle", "energy_eV": -0.1, "lengths_Å": {"H113–N72": 1.01, "S106–Si59": 2.43, "S106–H113": 2.78, "N72–Si59": 2.37}, "angles_deg": {"S106–H113–N72": 83, "Si59–N72–H113": 108, "H113–S106–Si59": 66, "N72–Si59–S106": 73}, "imaginary_wavenumber_per_cm": 159, "bonded_neighbours_Å": {"Si59": "N49 1.73, N55 1.74, N50 1.76, N72 2.37, S106 2.43", "N72": "H113 1.01, H90 1.01, Si69 1.71, Si59 2.37", "S106": "C107 1.77, Si59 2.43", "H113": "N72 1.01"}, "bader_charges_e": {"Si59": 3.0, "N72": -1.58, "S106": -0.52, "H113": 0.4, "sum over the atoms from the gas": -0.27}, "gap_eV": {"r²SCAN+rVV10": 3.37, "HSE06-D3(BJ)": 4.28}, "dipole_e_Å": 0.35}, {"state": "the settled product", "bonded_neighbours_Å": {"Si59": "N55 1.70, N50 1.70, N49 1.72, S106 2.22", "N72": "H90 1.01, H113 1.01, Si69 1.70", "S106": "C107 1.75, Si59 2.22", "H113": "N72 1.01"}, "bader_charges_e": {"Si59": 3.11, "N72": -1.55, "S106": -0.61, "H113": 0.38}, "gap_eV": {"r²SCAN+rVV10": 3.52, "HSE06-D3(BJ)": 4.42}, "dipole_e_Å": 0.38}], "notes_on_the_results": {"doubts": ["Another proposed path, which might be lower, came to nothing in DFT. The path has a hump, at which no saddle was found."]}}], "rates": {"about": "Rates are by transition-state theory, from each named method's energies on r²SCAN+rVV10's structures, with a value for each temperature. The spread is the range of the methods' logarithms. rev-vdW-DF2 and optB88-vdW are close kin, so their agreement shows little. Gases are ideal, with their translation, rigid rotation, symmetry number and spin. Calculated vibrations are r²SCAN+rVV10's harmonic ones, of the whole molecule and of the surface's light atoms that it engages. A small imaginary one counts as real, and any under 50 cm⁻¹ is raised to that. Estimated vibrations come from a rule of ours, which turns a gas's rigid motions into soft vibrations and is fitted to calculated ones, so their prefactors are only typical ones. On 919 calculated states, most of them outside that fit, it misses the free energy's thermal part by 12% on average (about 13-fold in a rate at 280 °C), and by far more with bulky ligands, so it's shifted to match a like calculated state where there is one. Every site is taken to cover 0.2 nm², to match the calculated one, to ignore its neighbours and to trap each molecule that strikes it while it's empty. Desorption follows from that by detailed balance. “At once” marks a constant over kT/h, about 10¹³ s⁻¹, where this theory fails and no spread is given. A reaction's rate is how fast an unreacted site is converted for good, if that were its only reaction. A product can fall back until its by-product leaves, or until a further step uses it up, which is assumed to take a second. Only the time that a site spends unreacted is counted, so a rate can exceed that step's. The rate includes the wait for a molecule, so it can't exceed the collisions, and methods that all reach that limit may still differ on the barrier. Tunnelling, other conformers and a weakly bound molecule's free gliding are left out, so the spread isn't the whole error. These are single steps on an ideal face, and not rates of growth.", "celsius": [150, 250, 350, 450], "gas_pressure_Pa": 10, "log10_collisions_with_a_site_per_second": [4.4, 4.3, 4.3, 4.3], "the_whole_molecule": {"vibrations": "calculated", "entropy_of_adsorption_J_per_mol_K_at_250_C_and_1_bar": -174, "desorption": {"log10_prefactor_per_second_at_250_C": 17.2, "arrhenius_activation_energy_eV_at_250_C": {"r²SCAN+rVV10": 0.71, "rev-vdW-DF2": 0.65, "optB88-vdW": 0.8, "HSE06-D3(BJ)": 0.86, "ωB97M-V": 0.74}, "log10_rate_constant_per_second": {"r²SCAN+rVV10": [8.7, 10.4, 11.4, 12.2], "rev-vdW-DF2": [9.5, 11.0, 12.0, 12.7], "optB88-vdW": [7.7, 9.5, 10.7, 11.6], "HSE06-D3(BJ)": [7.0, 8.9, 10.2, 11.2], "ωB97M-V": [8.3, 10.0, 11.2, 12.0], "spread": [2.5, 2.1, 1.8, 1.5]}}, "log10_share_of_sites_taken_if_it_did_not_react": {"r²SCAN+rVV10": [-4.3, -6.0, -7.1, -7.9], "rev-vdW-DF2": [-5.1, -6.7, -7.7, -8.4], "optB88-vdW": [-3.3, -5.2, -6.4, -7.3], "HSE06-D3(BJ)": [-2.6, -4.6, -5.9, -6.9], "ωB97M-V": [-3.9, -5.7, -6.9, -7.7], "spread": [2.5, 2.1, 1.8, 1.5]}}, "reactions": [{"equation": "NH₂* + PhSH → SPh* + NH₃", "vibrations": "calculated", "over_its_transition_state_from_the_bound_molecule": {"log10_prefactor_per_second_at_250_C": 12.1, "arrhenius_activation_energy_eV_at_250_C": {"r²SCAN+rVV10": 1.06, "rev-vdW-DF2": 0.98, "optB88-vdW": 1.03, "HSE06-D3(BJ)": 1.06, "ωB97M-V": 1.08}, "log10_rate_constant_per_second": {"r²SCAN+rVV10": [-0.6, 1.8, 3.5, 4.7], "rev-vdW-DF2": [0.4, 2.7, 4.2, 5.3], "optB88-vdW": [-0.3, 2.1, 3.7, 4.8], "HSE06-D3(BJ)": [-0.6, 1.8, 3.5, 4.6], "ωB97M-V": [-0.7, 1.7, 3.4, 4.6], "spread": [1.1, 1.0, 0.8, 0.7]}}, "log10_reverse_rate_constant_per_second": {"r²SCAN+rVV10": [5.1, 6.2, 7.0, 7.5], "rev-vdW-DF2": [5.3, 6.4, 7.1, 7.7], "optB88-vdW": [4.9, 6.1, 6.8, 7.4], "HSE06-D3(BJ)": [4.6, 5.8, 6.6, 7.2], "ωB97M-V": [4.7, 5.9, 6.7, 7.3], "spread": [0.7, 0.6, 0.5, 0.5]}, "desorption_of_its_by_product": "at once", "log10_chance_that_a_colliding_molecule_reacts_before_it_leaves": {"r²SCAN+rVV10": [-9.3, -8.5, -8.0, -7.5], "rev-vdW-DF2": [-9.1, -8.3, -7.8, -7.4], "optB88-vdW": [-7.9, -7.4, -7.1, -6.8], "HSE06-D3(BJ)": [-7.6, -7.1, -6.8, -6.5], "ωB97M-V": [-9.1, -8.3, -7.8, -7.4], "spread": [1.7, 1.4, 1.2, 1.0]}, "log10_rate_per_site_per_second_if_it_were_the_only_reaction": {"r²SCAN+rVV10": [-4.9, -4.2, -3.7, -3.3], "rev-vdW-DF2": [-4.7, -4.0, -3.5, -3.1], "optB88-vdW": [-3.6, -3.1, -2.7, -2.5], "HSE06-D3(BJ)": [-3.2, -2.8, -2.5, -2.3], "ωB97M-V": [-4.7, -4.0, -3.5, -3.2], "spread": [1.7, 1.4, 1.2, 1.0]}}, {"equation": "PhSH → SPh* + H*, by S–H scission, opening one of the face's Si–N bonds", "note": "By r²SCAN+rVV10 at 150 °C its product mostly falls back, so its rate rests on the assumed further step, and would be higher if that is quicker.", "vibrations": "calculated and estimated", "over_its_transition_state_from_the_bound_molecule": {"log10_prefactor_per_second_at_250_C": 12.1, "log10_rate_constant_per_second": {"r²SCAN+rVV10": [2.4, 4.3, 5.5, 6.4], "rev-vdW-DF2": [3.1, 4.8, 6.0, 6.8], "optB88-vdW": [2.6, 4.4, 5.7, 6.5], "HSE06-D3(BJ)": [2.7, 4.5, 5.7, 6.6], "ωB97M-V": [2.0, 3.9, 5.2, 6.1], "spread": [1.1, 0.9, 0.8, 0.7]}}, "log10_rate_per_site_per_second_if_it_were_the_only_reaction": {"r²SCAN+rVV10": [-7.0, -8.3, -9.3, -9.9], "rev-vdW-DF2": [-7.8, -9.0, -9.8, -10.4], "optB88-vdW": [-5.9, -7.5, -8.5, -9.3], "HSE06-D3(BJ)": [-5.5, -7.1, -8.2, -9.1], "ωB97M-V": [-7.1, -8.5, -9.4, -10.0], "spread": [2.3, 1.9, 1.6, 1.3]}}]}, "run_times": ["placing of the adsorbate's starts, by geometry alone: 4 s on 4 vCPUs (Intel Xeon).", "relaxations with a learned potential, and not DFT, 2 runs (118 atoms): 2 to 38 s each on one shared H100.", "anneals by molecular dynamics, and relaxations with a learned potential, and not DFT, 3 runs (114 to 118 atoms): 43 to 81 s each on one shared H100.", "search for poses with the learned potential PET-MAD-S 1.6.0 and D3 (118 atoms): 1,555 s on 16 vCPUs (AMD EPYC).", "r²SCAN+rVV10 relaxation, with the learned potential PET-MAD choosing the steps, 13 runs (105 to 118 atoms): 33 to 180 s each on 16 vCPUs (AMD EPYC).", "r²SCAN+rVV10 single point, with a search for lower electronic states, 23 runs (105 to 118 atoms): 37 to 175 s each on 16 vCPUs (AMD EPYC, Intel Xeon).", "r²SCAN+rVV10 relaxation of a molecule in the DFT code, with the learned potential PET-MAD choosing the steps, 2 runs (4 to 13 atoms): 29 to 38 s each on 8 vCPUs (AMD EPYC).", "r²SCAN+rVV10 single point of a molecule in the DFT code, with a search for lower electronic states, 2 runs (4 to 13 atoms): 21 to 49 s each on 8 vCPUs (AMD EPYC).", "search for the step's paths with the learned potential PET-MAD and D3(BJ), 2 runs (118 atoms): 3,201 to 7,345 s each on 16 vCPUs (Intel Xeon).", "first guesses at the step's saddles with the learned potential PET-MAD and D3(BJ), 2 runs (118 atoms): 323 to 461 s each on 16 vCPUs (Intel Xeon).", "searches for saddles and their ends with a learned potential, and not DFT, 6 runs (118 atoms): 47 to 441 s each on one shared H100.", "turning groups about their bonds, with no energies, 2 runs: 2 s each on 4 vCPUs (AMD EPYC).", "checks of the proposed structures with the learned potential PET-MAD and D3(BJ), 2 runs (118 atoms): 277 to 295 s each on 8 vCPUs (AMD EPYC).", "r²SCAN+rVV10 search for saddles and their ends in the DFT code, with the learned potential PET-MAD choosing the steps, 3 runs (118 atoms): 1,185 to 5,880 s each on 16 vCPUs (AMD EPYC).", "rev-vdW-DF2 single point, with a search for lower electronic states, 3 runs (105 to 118 atoms): 24 to 77 s each on 16 vCPUs (AMD EPYC, Intel Xeon).", "optB88-vdW single point, with a search for lower electronic states, 3 runs (105 to 118 atoms): 27 to 65 s each on 16 vCPUs (AMD EPYC, Intel Xeon).", "HSE06-D3(BJ) single point, with a search for lower electronic states, 3 runs (105 to 118 atoms): 12 to 17 s each on one H200.", "ωB97M-V single point, with a search for lower electronic states, 3 runs (105 to 118 atoms): 26 to 32 s each on one H200.", "rev-vdW-DF2 single point of a molecule in the DFT code, with a search for lower electronic states, 2 runs (4 to 13 atoms): 15 to 18 s each on 8 vCPUs (AMD EPYC).", "optB88-vdW single point of a molecule in the DFT code, with a search for lower electronic states, 2 runs (4 to 13 atoms): 15 to 19 s each on 8 vCPUs (AMD EPYC).", "HSE06-D3(BJ) single point of a molecule in the DFT code, with a search for lower electronic states, 2 runs (4 to 13 atoms): 17 to 42 s each on 8 vCPUs (AMD EPYC).", "ωB97M-V single point of a molecule in the DFT code, with a search for lower electronic states, 2 runs (4 to 13 atoms): 41 to 130 s each on 8 vCPUs (AMD EPYC).", "rev-vdW-DF2 single points on 5 structures in the DFT code, with a search for lower electronic states (118 atoms): 194 s on 16 vCPUs (AMD EPYC).", "optB88-vdW single points on 5 structures in the DFT code, with a search for lower electronic states (118 atoms): 241 s on 16 vCPUs (AMD EPYC).", "HSE06-D3(BJ) single points on 5 structures in the DFT code, with a search for lower electronic states (118 atoms): 76 s on one H200.", "ωB97M-V single points on 5 structures in the DFT code, with a search for lower electronic states (118 atoms): 142 s on one H200.", "rev-vdW-DF2 single points on 6 structures in the DFT code, with a search for lower electronic states (118 atoms): 266 s on 16 vCPUs (AMD EPYC).", "optB88-vdW single points on 6 structures in the DFT code, with a search for lower electronic states (118 atoms): 284 s on 16 vCPUs (AMD EPYC).", "HSE06-D3(BJ) single points on 6 structures in the DFT code, with a search for lower electronic states (118 atoms): 97 s on one H200.", "ωB97M-V single points on 6 structures in the DFT code, with a search for lower electronic states (118 atoms): 184 s on one H200.", "r²SCAN+rVV10 force constants by finite differences in the DFT code, 8 runs (105 to 118 atoms): 141 to 975 s each on 16 vCPUs (AMD EPYC, Intel Xeon).", "r²SCAN+rVV10 force constants by finite differences in the DFT code, 2 runs (4 to 13 atoms): 166 to 321 s each on 8 vCPUs (AMD EPYC, Intel Xeon)."]}